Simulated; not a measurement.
{"formula": "Ti2Ni2InSb", "space_group": "I-42d", "property": "band gap", "method": {"name": "HSE06, without phonons or spin–orbit coupling, but for the values that name the coupling", "program": "dft", "known_error": "In our tests on eight compounds of Cr, Fe, Co or Ni without moments, HSE06's gap was always wider than the measured one, by 0.5 to 2.3 eV, about as much as it lay above plain r²SCAN's."}, "notes": ["The change that spin–orbit coupling makes to the gap is from HSE06 made self-consistent with it."], "structure": {"cell": {"a": 5.901, "c": 11.818}, "sites": [["Ti", "8c", 0, 0, 0.2461], ["Ni", "8d", 0.2599, 0.25, 0.125], ["In", "4a", 0, 0, 0], ["Sb", "4b", 0, 0, 0.5]], "relaxed_in": "r²SCAN", "starting_structure": "a calculated one from the Open Quantum Materials Database"}, "values": {"band_gap_eV": 0.59, "gap_type": "direct", "valence_top_at": "Γ", "conduction_bottom_at": "Γ", "least_direct_gap_eV": 0.59, "band_gap_with_spin_orbit_eV": 0.59, "least_direct_gap_with_spin_orbit_eV": 0.59}, "ground_state": {"method": "r²SCAN", "program": "dft", "energy_above_hull_meV_per_atom": 0, "band_gap_eV": 0.53, "band_gap_with_spin_orbit_eV": 0.53, "magnetic_order": "none"}, "notes_on_the_results": {"notes": ["The remaining notes are on the crystal's structure and ground state.", "An estimate puts this formula's other structure higher. It rests on a stored DFT result in the DFT code's r²SCAN."]}, "run_times": {"this_property": ["HSE06 single point with band energies (12 atoms, 75 k-points, bands at 6 k-points): 47 s on 16 vCPUs (AMD EPYC).", "HSE06 single point (12 atoms, 16 k-points): 11 s on 16 vCPUs (AMD EPYC).", "HSE06+SOC single point (12 atoms, 16 k-points): 88 s on 16 vCPUs (AMD EPYC).", "Together these used 39 vCPU-minutes."]}}